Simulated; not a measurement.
{"property": "adsorption energy", "adsorbate": "NH2", "adsorbate_name": "amino radical", "adsorbate_formula": "H2N", "surface": "bare monoclinic HfO₂(001)", "series": ["Adsorption of NHx on bare monoclinic HfO₂(001), changing the number of H", "Adsorption of the radicals CH3, NH2, OH and F on bare monoclinic HfO₂(001), changing the element", "Adsorption of NH2 on bare HfO₂, changing its form and face", "Adsorption of NH2 on monoclinic HfO₂(001), changing how the surface is ended"], "definition": "The energy of the slab with one adsorbate, less those of the relaxed clean slab and the free adsorbate, so that a negative one means binding. It has no zero-point, thermal or spin–orbit term.", "method": "Plane-wave PAW DFT, with a dipole correction and Gaussian smearing of 0.01 eV, extrapolated to none. r²SCAN+rVV10 relaxed the slabs at a cutoff of 570 eV with the Γ point. rev-vdW-DF2, RPBE-D3, HSE06-D3 and ωB97M-V are self-consistent single points on those structures, at 510 eV (570 for ωB97M-V). D3 is the dftd3 library's, with zero damping for RPBE and Becke–Johnson damping for HSE06. The free adsorbate is in a box, at Γ. The DFT code's cutoffs are the middle of a smooth edge, and its single points have its search for lower electronic states. Its runs with the adsorbate are spin-polarised, with the total moment held.", "slab": "The slab was cut from the bulk crystal, with 4 trilayers, of which the lowest is held. Its back is bare and relaxed. Its cell has 64 O and 32 Hf, and one adsorbate on one side, which is 0.95 per nm².", "search": "The learned potential PET-MAD with D3 proposed poses from 80 starts and 24 further moves. DFT took a few steps in 10 trials, and went on to relax 4. The search was for the whole molecule, and didn't look for its reactions, whose products may lie much lower. Starts were put in contact, so a barrier may lie between the gas and a structure here.", "known_errors": "Against 25 measured energies of small molecules on bare MgO, TiO₂ and ZnO, r²SCAN+rVV10 passed our check. It missed them by 0.12 eV on average (20% of their mean), always binding too strongly, and changes between like cases by 0.08 eV (23%). The other methods' errors in the energies were 9% in rev-vdW-DF2, 17% in RPBE-D3, 24% in HSE06-D3 and 19% in ωB97M-V. None of those adsorbates was a radical or a reactive fragment, so this case counts as unchecked. In 76 adsorptions of molecules on silicon and, less often, its oxide and nitride, mostly weak ones, the mean differences from our values corrected to CCSD(T) were 8% (0.05 eV) for r²SCAN+rVV10, 10% for rev-vdW-DF2, 12% for ωB97M-V, 15% for RPBE-D3 and 17% for HSE06-D3. In 70 random cases, two searches that were at least as thorough as this one differed by over 0.05 eV in five (by up to 1.2 eV, or about 50%), and in a sixth only one of them found a minimum with the molecule whole. So a lower structure is missed in a few per cent or more. In 25 cases, 1.3 to 2 times the area moved the energy by 0.02 eV on average (1%), and 0.19 at most. In 27 cases on nine crystalline faces, a slab half as thick again moved it by 0.01 eV on average (1%) and 0.08 at most, but on rutile TiO₂(110) the thickness moved it by up to 0.3 eV (12%).", "notes": ["The energies here count from a higher, metastable form."], "adsorption_energy_eV": {"r²SCAN+rVV10": -1.8, "rev-vdW-DF2": -1.83, "RPBE-D3": -1.55, "HSE06-D3": -1.63, "ωB97M-V": -1.52}, "agreement": "The 5 functionals agree on the sign. They span 0.31 eV, or 17% of r²SCAN+rVV10's value.", "in_r²SCAN+rVV10": {"geometry": {"about": "A bond here is a distance within 0.4 Å of the sum of two covalent radii, or 0.3 Å with H.", "binding": "Its N is bonded to 2 Hf of the surface.", "bonds_to_the_surface": {"adsorbate N (which had bonds to 2 H) to surface Hf (which had bonds to 5 O)": {"ang": [2.31], "bond_index_ICOBI": [0.41]}, "adsorbate N (which had bonds to 2 H) to surface Hf (which had bonds to 6 O)": {"ang": [2.36], "bond_index_ICOBI": [0.39]}}, "height_of_its_lowest_N_over_the_outermost_O_ang": 0.74, "its_most_changed_bonds_free_and_adsorbed_ang": {"N–H": [[1.026, 1.015], [1.026, 1.019]]}, "angles_free_and_adsorbed_deg": {"at its bonded N": [[102.8], [109.3]]}, "largest_move_in_the_slab_but_for_H_ang": {"O": 0.14}, "shortest_distance_to_its_periodic_images_ang": 8.98}, "parts_of_the_energy_eV": {"straining_the_slab": 0.67, "straining_the_adsorbate": 0.03, "joining_the_two_in_those_shapes": -2.5}, "rVV10's_term_within_the_whole_eV": -0.17, "bader_charges_e": {"net_on_the_adsorbate's_atoms": -0.33, "at_its_closest_bonds_before_and_after": {"surface Hf (which had bonds to 5 O)": [2.65, 2.69], "adsorbate N (which had bonds to 2 H)": [-0.67, -1.17], "surface Hf (which had bonds to 6 O)": [2.67, 2.7]}}, "dipole_of_the_free_adsorbate_debye": 1.77, "shift_of_the_vacuum_level_on_adsorption_eV": -0.42, "moments_muB": {"free_adsorbate": 1.0, "clean_slab": 0.0, "slab_with_the_adsorbate": 1.0, "of_which_on_the_adsorbate_by_hirshfeld": 0.39, "largest_on_an_atom_of_the_slab": {"O": 0.48}}, "vibrations": {"about": "Harmonic and unscaled. The slab is fixed. Modes against the surface are rough, and those under 100 cm⁻¹ aren't listed.", "free_per_cm": [3455, 3361, 1531], "adsorbed_per_cm": [3558, 3443, 1511, 735, 620, 550, 357, 314, 185], "change_of_zero_point_energy_on_adsorption_eV": 0.18}, "other_relaxed_structures": [{"binding": "Its N is bonded to 1 Hf of the surface.", "closest_bonds": ["adsorbate N (which had bonds to 2 H) to surface Hf (which had bonds to 5 O), 2.32 Å"], "energy_from_the_same_zero_eV": -1.26}], "structure": {"about": "In Å, from the slab's nearest atom, with z along the outward normal.", "cell_ang": [[10.179, 0.0, 0.0], [0.0, 10.368, 0.0], [0.0, 0.0, 27.0]], "adsorbate": ["N -1.32 -1.21 1.46", "H -1.87 -0.51 1.95", "H -1.05 -1.94 2.12"], "nearest_atoms_of_the_slab": ["Hf 0.00 0.00 0.00", "O -3.60 -1.28 0.57", "Hf -2.18 -2.59 -0.25", "O -1.17 1.45 0.84", "O -1.14 -3.97 0.86", "O -0.67 -1.50 -1.27", "O 1.63 -1.21 0.54", "O -3.79 1.36 -0.79", "Hf -5.11 0.13 -0.06", "Hf -2.34 2.65 -0.25", "O -1.08 1.02 -1.73"]}}, "orbital_levels_from_the_vacuum_eV": {"about": "A thin slab's edges differ from a thick crystal's, and may be those of either face. An empty level within 1.2 eV of the vacuum is left out.", "r²SCAN+rVV10": {"clean_slab_over_the_whole_zone": {"highest_filled": -7.39, "lowest_empty": -3.16}, "free_adsorbate": {"highest_filled": -7.51, "lowest_empty": -3.56}, "with_the_adsorbate_on_the_mesh": {"highest_filled": -6.98, "lowest_empty": -5.94, "shares_of_those_on_the_adsorbate": [0.0, 0.37]}}, "HSE06": {"clean_slab_over_the_whole_zone": {"highest_filled": -8.09, "lowest_empty": -2.76}, "free_adsorbate": {"highest_filled": -8.4, "lowest_empty": -3.23}, "with_the_adsorbate_on_the_mesh": {"highest_filled": -7.68, "lowest_empty": -5.54, "shares_of_those_on_the_adsorbate": [0.0, 0.36]}}}, "runs_below": "They are those on the slab with its adsorbate, and any that ran out of memory. The references' had like inputs, and are left out with their warnings. The first steps were stopped after six on purpose, which the DFT code can call a failure.", "run_times": ["search for poses with the learned potential PET-MAD-S 1.6.0 and D3 (99 atoms): 375 s on 16 vCPUs (Intel Xeon).", "r²SCAN+rVV10 first steps from several poses in the DFT code, 3 runs (99 atoms): 313 to 639 s each on 8 vCPUs (AMD EPYC).", "r²SCAN+rVV10 relaxation, 4 runs (99 atoms): 172 to 280 s each on 8 vCPUs (AMD EPYC).", "r²SCAN+rVV10 forces at displaced structures, for vibrations, in the DFT code (99 atoms): 749 s on 8 vCPUs (AMD EPYC).", "r²SCAN+rVV10 single point, 2 runs (99 atoms): 127 to 266 s each on 8 vCPUs (AMD EPYC).", "rev-vdW-DF2 and RPBE single points (99 atoms): 154 s on 8 vCPUs (AMD EPYC).", "HSE06 single point (99 atoms): 23 s on one H200.", "ωB97M-V single point (99 atoms): 66 s on one H200."]}